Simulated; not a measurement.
{"formula": "Rb3MgH5", "space_group": "I4/mcm", "property": "lattice thermal conductivity", "of": {"temperature_K": 300}, "method": {"name": "the phonons' Boltzmann equation with three-phonon, four-phonon and isotope scattering, and wave-like tunnelling between branches, on forces from r²SCAN", "program": "The DFT code, phono3py 4.13 and FourPhonon 1.3, with our own scripts for the force constants", "known_error": "In our tests near 300 K, some in PBEsol, crystals that were too anharmonic for this method or had imaginary modes came out at 0.3 to 4 times the measured value."}, "notes": ["The crystal is taken as perfectly ordered, and any mixing of its elements on one kind of site, as in a solid solution, would usually lower the conductivity, and greatly if their masses differ widely.", "An element's sites are numbered in the order in which the structure lists them.", "Wavevectors q are in the reciprocal axes of the conventional cell.", "The remaining notes are on the crystal's structure and ground state.", "The gap in r²SCAN is typically 20 to 30% too narrow, by our tests."], "caution": "Some of these results are doubtful; see the notes after them.", "structure": {"cell": {"a": 7.886, "c": 12.295}, "sites": [["Rb", "4a", 0, 0, 0.25], ["Rb", "8h", 0.1795, 0.6795, 0], ["Mg", "4b", 0, 0.5, 0.25], ["H", "4c", 0, 0, 0], ["H", "16l", 0.1308, 0.6308, 0.3418]], "relaxed_in": "r²SCAN", "starting_structure": "a calculated one from the Materials Project"}, "values": {"conductivity_W_per_m_K": null}, "ground_state": {"method": "r²SCAN", "program": "dft", "energy_above_hull_meV_per_atom": 15, "magnetic_order": "none"}, "notes_on_the_results": {"notes": ["The conductivity isn't settled, since at 300 K the calculated widths of its phonons are on average 17.5% of their frequencies, counting none as over 100%, and we trust this perturbation theory only up to 8%. Without four-phonon scattering, whose calculated rates are unsure once they are so high, the mean width would be 8.6%. The fitted force constants give no imaginary phonon.", "The solution itself came to 0.78 W/(m K), as a mean over directions. That and the figures below may be far off, and count as no values. In our tests, crystals that were too anharmonic mostly came out at 0.4 to 0.9 times their measured conductivities, but CuI at 4 times. The force constants were fitted to the forces in 66 randomly displaced supercells, with Born charges found by perturbation theory with r²SCAN.", "By direction, the solution came to 0.76 W/(m K) in the plane of a and b, and 0.80 along c.", "The heat capacity is 1.36 MJ/(m³ K). In displacements as large as classical thermal motion's, the cubic forces are 25% of the harmonic ones. The strongest bonds set that figure, which says little of a loosely held atom. Over all the modes, most of which carry little heat, the phonons' widths are on average 17.5% of their frequencies, and would be 8.6% without four-phonon scattering. Four-phonon collisions make 29% of the scattering of those that carry the heat.", "Half of the heat is carried by phonons below 34 cm⁻¹, and nine tenths below 147, in a spectrum that reaches 1372 and whose widest gap runs from 759 to 1239. Half is carried by free paths of over 6.2 nm, in modes that hold 1.3% of the heat capacity. Half is carried by phonons that are faster than 1.7 km/s, and half by those that live longer than 4.2 ps. These medians follow whichever modes still carry the heat, so more scattering can raise them.", "By frequency, in steps of 50 cm⁻¹ from zero, the shares of the heat are 68, 21, 1, 1, 1, 1 and 1%, with 4% above 350. By branch, counted from the lowest at each wavevector, the first 6 carry 24, 23, 19, 1, 2 and 1%, and the other 48 together 30%.", "These are the 8 modes with the largest shares of the heat on this mesh of 490 wavevectors, each with its number of equivalent wavevectors, its frequency, speed and lifetime, and their joint share: branch 3 at q = (0, 0, 1/5), ×2, 18 cm⁻¹, 3.2 km/s, 27 ps, 4.4%; branch 3 at q = (1/7, 0, 0), ×4, 19 cm⁻¹, 3.0 km/s, 9.7 ps, 3.2%; branch 1 at q = (1/7, 0, 0), ×4, 12 cm⁻¹, 1.9 km/s, 22 ps, 3.1%; branch 2 at q = (1/7, 0, 1/5), ×8, 17 cm⁻¹, 2.0 km/s, 13 ps, 3.0%; branch 2 at q = (1/7, 0, 0), ×4, 13 cm⁻¹, 2.1 km/s, 18 ps, 3.0%; branch 3 at q = (1/7, 0, 1/5), ×8, 27 cm⁻¹, 3.1 km/s, 5.0 ps, 2.9%; branch 3 at q = (1/7, 1/7, 0), ×4, 27 cm⁻¹, 3.0 km/s, 9.6 ps, 2.6%; branch 1 at q = (1/7, 0, 1/5), ×8, 15 cm⁻¹, 1.7 km/s, 14 ps, 2.4%. The modes nearest Γ also stand for the longer waves that the mesh misses, so their shares, and those of the lowest frequencies, depend on the mesh. The four-phonon rates are sampled at random, so the lifetime and share of a mode that is scattered mostly that way can be far off.", "It would be 39% higher without four-phonon scattering, the same with one isotope of each element, and the same by relaxation times. Tunnelling between modes gives 39% of it, or 0.30 W/(m K), which is left out of the shares of the heat above. Our own correction for the longest sound waves, which phono3py's mesh samples poorly, gives 8% of the conductivity. In grains of 100 nm, whose walls scatter every phonon, it is 0.71 W/(m K), or 91% as much. That includes 0.30 W/(m K) of tunnelling, which was calculated again with the walls' scattering added to the modes' widths. Of the heat in those grains, tunnelling aside, half is carried below 36 cm⁻¹ and nine tenths below 173, and the lowest three branches carry 62%. Tunnelling isn't calculated again for the mean values without four-phonon scattering and with one isotope of each element, but is held at 0.30 W/(m K).", "By the fitted force constants, the lowest optical mode at Γ is 44 cm⁻¹, with 99% of its kinetic energy on Rb (54% on Rb1 and 45% on Rb2); and the lowest mode of the waves that double the cell, at q = (1/2, 0, 1/2), is 39 cm⁻¹, with 95% of its kinetic energy on Rb (50% on Rb2 and 45% on Rb1). Under 40 cm⁻¹ the fit can be off by tens of cm⁻¹, and can hide a weak instability. A mode can be low because its atoms are heavy, so these shares needn't show which atom is held most loosely.", "At 300 K its phonons are strongly damped. Heat then also shifts their frequencies, which is left out, and can change the value by a third or more. The widths and the four-phonon share may be too high, and the conductivity too low, since the crystal has stiff bonds, with phonons up to 1372 cm⁻¹, and where such bonds swing, as in a molecular ion, this method can overstate four-phonon scattering. Hydrogen's zero-point motion is large, and its effect on the force constants is left out. In our test, r²SCAN gave LiH 1.5 times its measured conductivity, and NaH 3 times a pressed pellet's.", "A separate calculation of its harmonic spectrum, by frozen waves, found no imaginary mode at its own wavevectors.", "The remaining notes are on the crystal's structure and ground state.", "The crystal's relaxation began in space group P4/ncc with 36 atoms in the primitive cell, and ended within 0.03 Å of the higher symmetry of space group I4/mcm."]}, "run_times": {"this_property": ["Drawing of randomly displaced supercells: 2 s on 4 vCPUs (AMD EPYC).", "r²SCAN single point, 58 runs: from 8 s (72 atoms, 4 k-points) to 26 s (90 atoms, 12 k-points) on 16 vCPUs (AMD EPYC), summing to 13 min.", "r²SCAN single point, 12 runs (54 atoms, 4 k-points): 16 to 21 s each on 4 vCPUs (AMD EPYC), summing to 3.6 min.", "r²SCAN DFPT permittivity and Born charges with their ground state (18 atoms, 3×3×3 k-mesh, further k-points of its own for the field's response): 12 s on 16 vCPUs (AMD EPYC).", "phono3py and FourPhonon, phonon Boltzmann transport with three-phonon scattering and randomly sampled four-phonon processes, after a fit of force constants to given forces (18 atoms, 490 three-phonon q-points): 5.5 min on 16 vCPUs (AMD EPYC).", "Together these used 5.2 vCPU-hours."]}}